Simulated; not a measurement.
{"property": "adsorption energy", "adsorbate": "N2O", "adsorbate_name": "nitrous oxide", "adsorbate_formula": "N2O", "surface": "α-quartz SiO₂(0001) with 9.7 geminal silanols per nm²", "series": ["Adsorption of oxidants on α-quartz SiO₂(0001) with 9.7 geminal silanols per nm², changing the oxidant", "Adsorption of N2O on hydroxylated SiO₂, changing its form and face"], "definition": "The energy of the slab with one adsorbate, less those of the relaxed clean slab and the free adsorbate, so that a negative one means binding. It has no zero-point, thermal or spin–orbit term.", "method": "Plane-wave PAW DFT, with a dipole correction and Gaussian smearing of 0.01 eV, extrapolated to none. r²SCAN+rVV10 relaxed the slabs at a cutoff of 570 eV with the Γ point. rev-vdW-DF2, RPBE-D3, HSE06-D3 and ωB97M-V are self-consistent single points on those structures, at 510 eV (570 for ωB97M-V). D3 is the dftd3 library's, with zero damping for RPBE and Becke–Johnson damping for HSE06. The free adsorbate is in a box, at Γ. The DFT code's cutoffs are the middle of a smooth edge, and its single points have its search for lower electronic states. The slab's runs have no spin, and that with the adsorbate was tested for a magnetic state.", "slab": "The slab was cut from the bulk crystal, with five planes of Si. Its lowest layers are held at the bulk's places, and their cut bonds are capped with OH. Its top was annealed with the learned potential PET-MAD-S 1.6, and r²SCAN+rVV10 then chose among several forms. Its cell has 35 Si, 84 O and 28 H, and one adsorbate on one side, which is 0.70 per nm².", "search": "The learned potential PET-MAD with D3 proposed poses from 80 starts and 24 further moves. DFT took a few steps in 10 trials, and went on to relax 4. The search was for the whole molecule, and didn't look for its reactions, whose products may lie much lower. Starts were put in contact, so a barrier may lie between the gas and a structure here.", "known_errors": "Against 14 measured energies of small molecules on hydroxylated silica, r²SCAN+rVV10 failed our check. It missed them by 0.51 eV on average (95% of their mean), mostly binding too strongly, and changes between like cases by 0.30 eV (326%). The other methods' errors in the energies were 83% in rev-vdW-DF2, 78% in RPBE-D3, 101% in HSE06-D3 and 93% in ωB97M-V. All but one of those cases set a powder against the best site of a small patch of glass, which has deep hollows and strained Si. They leave out additions across a Si–O bond, by a rule made after the first results. On quartz, the one crystal, r²SCAN+rVV10's error was 5%. In 76 adsorptions of molecules on silicon and, less often, its oxide and nitride, mostly weak ones, the mean differences from our values corrected to CCSD(T) were 8% (0.05 eV) for r²SCAN+rVV10, 10% for rev-vdW-DF2, 12% for ωB97M-V, 15% for RPBE-D3 and 17% for HSE06-D3. In 70 random cases, two searches that were at least as thorough as this one differed by over 0.05 eV in five (by up to 1.2 eV, or about 50%), and in a sixth only one of them found a minimum with the molecule whole. So a lower structure is missed in a few per cent or more. In 25 cases, 1.3 to 2 times the area moved the energy by 0.02 eV on average (1%), and 0.19 at most. In 27 cases on nine crystalline faces, a slab half as thick again moved it by 0.01 eV on average (1%) and 0.08 at most, but on rutile TiO₂(110) the thickness moved it by up to 0.3 eV (12%).", "adsorption_energy_eV": {"r²SCAN+rVV10": -0.25, "rev-vdW-DF2": -0.17, "RPBE-D3": -0.17, "HSE06-D3": -0.19, "ωB97M-V": -0.24}, "agreement": "The 5 functionals agree on the sign. They span 0.08 eV, or 32% of r²SCAN+rVV10's value.", "in_r²SCAN+rVV10": {"geometry": {"about": "A bond here is a distance within 0.4 Å of the sum of two covalent radii, or 0.3 Å with H.", "binding": "No atom of it is within bonding distance of the surface, and it has no ordinary hydrogen bond.", "pair_that_comes_nearest_to_a_bond_ang": {"adsorbate O to surface Si": 3.3}, "height_of_its_lowest_O_over_the_outermost_O_ang": 1.57, "its_most_changed_bonds_free_and_adsorbed_ang": {"N–O": [[1.179, 1.182]], "N–N": [[1.126, 1.124]]}, "largest_move_in_the_slab_but_for_H_ang": {"O": 0.03}, "shortest_distance_to_its_periodic_images_ang": 11.42}, "parts_of_the_energy_eV": {"straining_the_slab": 0.01, "straining_the_adsorbate": 0.0, "joining_the_two_in_those_shapes": -0.26}, "rVV10's_term_within_the_whole_eV": -0.12, "bader_charges_e": {"net_on_the_adsorbate's_atoms": -0.01}, "dipole_of_the_free_adsorbate_debye": 0.12, "shift_of_the_vacuum_level_on_adsorption_eV": -0.01, "vibrations": {"about": "Harmonic and unscaled. The slab is fixed. Modes against the surface are rough, and those under 100 cm⁻¹ aren't listed.", "free_per_cm": [2343, 1338, 617, 616], "adsorbed_per_cm": [2346, 1332, 609, 607], "change_of_zero_point_energy_on_adsorption_eV": 0.02}, "structure": {"about": "In Å, from the slab's nearest atom, with z along the outward normal.", "cell_ang": [[12.878, 0.0, 0.0], [-6.439, 11.153, 0.0], [0.0, 0.0, 26.0]], "adsorbate": ["N -3.83 1.19 2.95", "N -3.08 0.74 2.25", "O -2.28 0.27 1.51"], "nearest_atoms_of_the_slab": ["H 0.00 0.00 0.00", "H -1.28 -1.96 0.10", "H -4.62 1.56 -0.08", "H -2.21 2.81 0.04", "O -4.93 -0.19 0.07", "O -2.76 -0.20 -1.44", "O -0.33 -1.78 0.09", "O -4.21 2.44 -0.23", "O -1.26 3.00 0.07", "O 0.42 0.86 -0.22", "Si -4.01 -1.10 -0.94", "O -3.29 -2.35 -0.23", "Si -0.33 2.10 -0.93", "H -5.89 -0.38 0.06"]}}, "orbital_levels_from_the_vacuum_eV": {"about": "A thin slab's edges differ from a thick crystal's, and may be those of either face. An empty level within 1.2 eV of the vacuum is left out.", "r²SCAN+rVV10": {"clean_slab_over_the_whole_zone": {"highest_filled": -8.37, "lowest_empty": -1.91}, "free_adsorbate": {"highest_filled": -8.64, "lowest_empty": -1.22}, "with_the_adsorbate_on_the_mesh": {"highest_filled": -8.37, "lowest_empty": -1.9, "shares_of_those_on_the_adsorbate": [0.0, 0.01]}}, "HSE06": {"clean_slab_over_the_whole_zone": {"highest_filled": -9.29, "lowest_empty": -1.64}, "free_adsorbate": {"highest_filled": -9.42}, "with_the_adsorbate_on_the_mesh": {"highest_filled": -9.26, "lowest_empty": -1.61, "shares_of_those_on_the_adsorbate": [0.0, 0.02]}}}, "runs_below": "They are those on the slab with its adsorbate, and any that ran out of memory. The references' had like inputs, and are left out with their warnings. The first steps were stopped after six on purpose, which the DFT code can call a failure.", "run_times": ["search for poses with the learned potential PET-MAD-S 1.6.0 and D3 (150 atoms): 1,623 s on 16 vCPUs (AMD EPYC).", "r²SCAN+rVV10 first steps from several poses in the DFT code, 3 runs (150 atoms): 166 to 344 s each on 8 vCPUs (AMD EPYC).", "r²SCAN+rVV10 relaxation, 4 runs (150 atoms): 36 to 219 s each on 8 vCPUs (AMD EPYC).", "r²SCAN+rVV10 forces at displaced structures, for vibrations, in the DFT code (150 atoms): 540 s on 8 vCPUs (AMD EPYC).", "r²SCAN+rVV10 single point, 2 runs (150 atoms): 112 to 170 s each on 8 vCPUs (AMD EPYC).", "rev-vdW-DF2 and RPBE single points (150 atoms): 49 s on 8 vCPUs (AMD EPYC).", "HSE06 single point (150 atoms): 14 s on one H200.", "ωB97M-V single point (150 atoms): 20 s on one H200."]}